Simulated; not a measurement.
{"formula": "BiMg2SbO6", "space_group": "R3", "property": "Mössbauer parameters", "of": {"nucleus": "121Sb"}, "method": {"name": "r²SCAN", "program": "dft", "known_error": "In our tests its isomer shifts missed 16 measured ones by 0.5 mm/s on average, and its quadrupole couplings missed 83 measured ones of various elements, three of them Sb's, by 10% in the median."}, "notes": ["The parameters are for atoms at rest. Velocities are for the γ ray of 37.13 keV. The coupling is eQVzz, for the ground level's tabulated quadrupole moment Q of −543 mb (Stone, IAEA, INDC(NDS)-0833, 2021).", "The isomer shift is against InSb, from the density at the nucleus by a straight line that is fitted to the measured shifts of 16 sites. In our tests that line put InSb itself at +0.47 mm/s, and not at zero. How well it ranks similar crystals hasn't been tested.", "Spin–orbit coupling is left out, which can move the gradients at and beside Bi and Sb. In our tests it moved some heavy elements' by next to nothing, and Bi's in Bi₂Se₃ by over half.", "The remaining notes are on the crystal's structure and ground state.", "With spin–orbit coupling a gap in r²SCAN is usually too narrow, so it needn't be nearer the real one than the gap without."], "values": {"sites": {"Sb": {"isomer_shift_mm_per_s": 7.65, "quadrupole_coupling_mm_per_s": -0.73, "Vzz_1e21_V_per_m2": 1.66, "asymmetry": 0, "Vzz_axis": "along c"}}}, "structure": {"cell": {"a": 5.369, "c": 14.557}, "sites": [["Bi", "3a", 0, 0, 0], ["Mg", "3a", 0, 0, 0.2142], ["Mg", "3a", 0, 0, 0.7261], ["Sb", "3a", 0, 0, 0.5196], ["O", "9b", 0.0004, 0.344, 0.7901], ["O", "9b", 0.0754, 0.7097, 0.2788]], "relaxed_in": "r²SCAN", "starting_structure": "a calculated one from the Alexandria database"}, "ground_state": {"method": "r²SCAN", "program": "dft", "energy_above_hull_meV_per_atom": 48, "magnetic_order": "none"}, "notes_on_the_results": {"notes": ["By Löwdin's projections, Sb's valence shell holds 1.02 s and 1.83 p electrons, of which the p orbital along the axis of Vzz holds 0.61 electrons, and the two across it 0.61 each on average. These counts move charge from anions to cations, so they compare only between sites with like neighbours, and to about 0.03 electron. In our tests an imbalance of under 0.2 electron followed the gradient poorly. In a few test crystals an s electron was worth about −19 mm/s of shift, and a p electron +1.", "The remaining notes are on the crystal's structure and ground state.", "Without spin–orbit coupling, a wide gap in r²SCAN of an oxide of Bi is typically within about 10% of the measured edge of absorption."]}, "run_times": {"this_property": ["r²SCAN single point with electric field gradients (10 atoms, 7×7×7 k-mesh): 15 s on 4 vCPUs (AMD EPYC).", "r²SCAN single point (10 atoms, 7×7×7 k-mesh): 20 s on 4 vCPUs (AMD EPYC).", "Together these used 2.3 vCPU-minutes."]}}